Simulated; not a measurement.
{"formula": "Rb2TeI6", "space_group": "Fm-3m", "property": "Seebeck coefficient against doping and temperature", "of": {"carriers": "electrons"}, "method": {"name": "Boltzmann equation at a constant relaxation time, on r²SCAN's bands with spin–orbit coupling and without rVV10", "program": "The DFT code and BoltzTraP2 26.3.1", "known_error": "In our only tests with gaps over 1 eV in r²SCAN, on three oxides and TiCoSb, whose gaps reach 2.2 eV, it fell short of all 14 measured coefficients, typically by a third."}, "notes": ["BoltzTraP2 interpolated the bands from 67 k-points that symmetry leaves distinct, and misses further points near the edges by about 1 meV.", "Each mass is that of one parabolic band with as many electrons and the same conductivity or Seebeck coefficient. Those are of the electrons alone, and count the undoped crystal's own among them.", "While one sign of carrier conducts, the coefficient depends on how the relaxation time changes with energy, and not on its length. The second set of values has scattering in proportion to the density of states, which in doped crystals missed measurements by more, nearly always falling short, and sometimes had the wrong sign.", "The highest power factor is sought among the dopings of 10¹⁷ to 10²¹ per cm³ that give the coefficient the carriers' own sign, and leave the Fermi level within 0.5 eV of the gap.", "Doping only moves the Fermi level in the static crystal's bands, which is crude at 10²¹ per cm³. Phonon drag and polarons are left out, and whether the crystal can be so doped or so heated isn't calculated.", "The remaining notes are on the crystal's structure and ground state.", "The gap of a halide in r²SCAN+rVV10 is typically 25 to 35% too narrow, by our tests.", "With spin–orbit coupling a gap in r²SCAN+rVV10 is usually too narrow, so it needn't be nearer the real one than the gap without."], "caution": "Some of these results are doubtful; see the notes after them.", "structure": {"cell": {"a": 11.579}, "sites": [["Rb", "8c", 0.25, 0.25, 0.25], ["Te", "4a", 0, 0, 0], ["I", "24e", 0.2535, 0, 0]], "relaxed_in": "r²SCAN+rVV10", "starting_structure": "a calculated one from the Materials Cloud three-dimensional crystals database, as copied in the data set Massive Atomic Diversity"}, "values": {"net_doping_per_cm3": [1e+18, 1e+19, 1e+20, 1e+21], "seebeck_coefficient_microvolt_per_K": {"300 K": [-447, -254, -94, -21], "600 K": [-541, -344, -162, -38], "900 K": [-588, -397, -208, -51]}, "seebeck_coefficient_with_scattering_by_density_of_states_microvolt_per_K": {"300 K": [-393, -203, -57, 12], "600 K": [-482, -287, -109, 14], "900 K": [-531, -336, -148, 6]}, "conductivity_over_relaxation_time_1e18_per_ohm_m_s": {"300 K": [0.098, 0.97, 8.9, 56], "600 K": [0.089, 0.88, 8.3, 52], "900 K": [0.08, 0.78, 7.4, 46]}, "undoped_seebeck_coefficient_microvolt_per_K": {"600 K": -715, "900 K": -520}, "undoped_seebeck_coefficient_with_scattering_by_density_of_states_microvolt_per_K": {"600 K": -999, "900 K": -675}, "undoped_conductivity_over_relaxation_time_1e18_per_ohm_m_s": {"600 K": 0.00016, "900 K": 0.013}, "undoped_carriers_of_each_sign_per_cm3": {"600 K": 1500000000000000.0, "900 K": 1.4e+17}, "fermi_level_above_the_conduction_band_bottom_eV": {"300 K": [-0.07, 0.0, 0.1, 0.39], "600 K": [-0.2, -0.07, 0.07, 0.37], "900 K": [-0.35, -0.17, 0.03, 0.35]}, "conductivity_mass_in_electron_masses": {"300 K": [0.29, 0.29, 0.32, 0.5], "600 K": [0.32, 0.32, 0.34, 0.55], "900 K": [0.36, 0.36, 0.38, 0.61]}, "seebeck_mass_in_electron_masses": {"300 K": [0.7, 0.7, 0.72, 0.71], "600 K": [0.72, 0.72, 0.74, 0.63], "900 K": [0.73, 0.73, 0.74, 0.57]}, "highest_power_factor_over_relaxation_time_1e10_W_per_m_K2_s": {"300 K": 8.4, "600 K": 22, "900 K": 34}, "doping_at_that_power_factor_per_cm3": {"300 K": 5e+19, "600 K": 1e+20, "900 K": 2e+20}, "seebeck_coefficient_at_that_power_factor_microvolt_per_K": {"300 K": -134, "600 K": -144, "900 K": -162}, "gap_of_these_bands_eV": 1.19}, "ground_state": {"method": "r²SCAN+rVV10", "program": "dft", "energy_above_hull_meV_per_atom": 11, "magnetic_order": "none"}, "notes_on_the_results": {"notes": ["The bands have a gap of 1.19 eV, against a gap of 1.41 eV without spin–orbit coupling.", "Within 0.3 eV of their bottom, the conduction bands have minima at L (4 valleys). Valleys with a barrier of under 15 meV between them count as one.", "The undoped values hang on the gap, and the coefficient above all on the assumption that electrons and holes have the same relaxation time. At 600 K they hold only for a perfect crystal, since a real one's defects can outnumber so few carriers. At 600 K the coefficient can be tens of μV/K off, since the sums count no state over 18 kT from the Fermi level. At 300 K the gap is too wide for the sums to give them.", "The remaining notes are on the crystal's structure and ground state.", "The crystal lies 11 meV per atom above another structure of this formula, one built by analogy with a form of K₂TeI₆, in space group P2_1/c.", "Another structure of this formula, one from the Materials Project in space group P4/mnc, lies 9 meV per atom below the crystal."]}, "run_times": {"this_property": ["r²SCAN single point, 2 runs (9 atoms): 5 s (3×3×3 k-mesh) and 7 s (5×5×5 k-mesh) on 4 vCPUs (AMD EPYC).", "r²SCAN single point with band energies, 2 runs (9 atoms, 3×3×3 k-mesh): 6 s (bands at 16 k-points) and 8 s (bands at 22 k-points) on 4 vCPUs (AMD EPYC).", "r²SCAN+SOC single point with band energies, 3 runs (9 atoms, 3×3×3 k-mesh): from 9 s (bands at 10 k-points) to 18 s (bands at 24 k-points) on 16 vCPUs, summing to 44 s.", "BoltzTraP2, band interpolation and Boltzmann transport (9 atoms, 11 bands, 67 irreducible k-points): 5 s on 4 vCPUs (AMD EPYC).", "BoltzTraP2, band interpolation and search for valleys (9 atoms, 11 bands, 67 irreducible k-points): 2 s on 4 vCPUs (AMD EPYC).", "Together these used 14 vCPU-minutes."]}}